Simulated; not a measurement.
{"material": "A free film of α (corundum, R-3c) Ga2O3 with (11-20) faces, 6 layers of cations thick, at its crystal's own lattice, with 4 × (H2O taken up) on each face of the cell", "series": ["A free film of a compound in the phase α (corundum, R-3c) with (11-20) faces, 6 layers of cations thick, at its crystal's own lattice, with 4 × (H2O taken up) on each face of the cell. What changes is the compound.", "A free film of α (corundum, R-3c) Ga2O3 with (11-20) faces, 6 layers of cations thick, at its crystal's own lattice, with both faces ended alike. What changes is the ending.", "A free film of α (corundum, R-3c) Ga2O3 with (11-20) faces, 6 layers of cations thick, at its crystal's own lattice, with n × (H2O taken up) on each face of the cell. What changes is the number n."], "method": "Plane-wave PAW DFT in VASP 6.6.1, with static nuclei and a 600 eV cutoff, on a neutral periodic film of Ga24O44H16 with 14 Å of vacuum and a dipole correction. It was cut from the crystal's r²SCAN+rVV10 structure (indexed on a cell of 4.991, 4.991 and 13.437 Å at 90.0°, 90.0° and 120.0°), with a face of 5.326 × 7.299 Å at 84.9°. Energies are on a 2×2 k-mesh that is shifted off Γ. Levels are on a 4×2 one with Γ, which can miss a band's edge, and so are HSE06's energies, as differences from r²SCAN+rVV10's. One-shot HSE06 is HSE06's energy and levels on r²SCAN+rVV10's orbitals, without self-consistency. There is no vibrational energy, substrate or electrode. The learned potential PET-MAD, with an electrostatic term of ours, relaxed 937 arrangements of a face on 1 cut of the crystal, with the inside held, and then 48 whole films. It also relaxed 8 starts made from the forms that like films take at another thickness or strain, in a smaller cell or in a like compound. With steps from PET-MAD, r²SCAN+rVV10 relaxed 3 structures, and this is the lowest that keeps the phase. The others ended +0.03 and +0.03 eV from it. No larger cell was searched, and no other phase unless this film or a like one fell into it. Every atom was free, with no symmetry. The other functionals' values are single points on that structure and on its crystal's. By our own marks, a film keeps its phase if at most a twentieth of its middle layers' bonds break, as few are new, and as vectors they lie within 0.35 Å of the crystal's on average. A bond that moves by over 1.2 Å counts as broken.", "known_errors": ["r²SCAN+rVV10's adsorption energies of water, with no vibrations, against 10 heats measured on oxides' powders: 39% off on average (our mark is 25%), and 10 are too large in size; the changes between them are 59% off (mark 50%), and 26 of 33 go the right way. This missed our marks.", "r²SCAN+rVV10's adsorption energies of water and ammonia, with no vibrations, against 6 from thermal desorption off single faces of TiO2 and MgO: 24% off on average (our mark is 25%), and 5 are too large in size; the changes between them are 40% off (mark 50%), and 6 of 6 go the right way. This met our marks.", "r²SCAN+rVV10's surface energies with water, against 7 measured on powders: 62% off on average (our mark is 25%), and 0 are too large in size; the changes between them are 92% off (mark 50%), and 13 of 17 go the right way. This missed our marks.", "The crystals' ionisation energies in HSE06, one-shot or self-consistent, against 9 from photoemission on oxides and GaN: 7% off on average (our mark is 10%), and 3 are too large in size; the changes between them are 71% off (mark 50%), and 24 of 27 go the right way. This missed our marks.", "A search with twice the effort, from another seed, found a lower form, by over 0.02 J/m², in 3 of 34 films with an ending or moved ions that keep their phase. The largest gain was 0.09 J/m², or 8% of their mean surface energy.", "The records give the forms so found, but a film with no such start may have missed as much.", "With hydrogen on the faces, the levels depend on which of several nearly tied arrangements is lowest. In 33 of our first 94 watered films with several forms, those within 0.1 eV of each other differed by over 0.5 eV in the vacuum's step, and by up to 1.9 eV, or 30% of an ionisation energy.", "In PBEsol, Quantum ESPRESSO's energies for each area differ from VASP's by 1.1% on average, in 82 of our bare films.", "On average over the 11 of our bare Ga2O3 films that had both, one-shot HSE06 differs from self-consistent HSE06 by 0.3% in the energy for each area, +0.09 eV (+1.2%) in the ionisation energy and +0.02 eV (+0.5%) in the gap."], "doubts": ["Some of these results are doubtful; see the notes after them."], "thickness_at_the_crystal's_density_nm": 1.5, "r²SCAN+rVV10_phase": "Of the 72 bonds that its middle has as cut, it has broken 0, and it has made 0 new. As vectors they lie 0.01 Å from the crystal's. The coordination there is 5.7. So it keeps its phase.", "energies": {"about": "The film's energy over that of its crystal and the gases, for the area of its two faces, so it's their mean. The cell takes up 8 H2O, as free molecules at 0 K.", "surface_energy_J_per_m2": {"r²SCAN+rVV10": -0.507, "r²SCAN": -0.504, "PBEsol": -0.563, "LDA": -1.014, "one-shot HSE06": -0.339}, "the_compound's_usual_phase": "β (C2/m)", "the_film's_energy_over_that_phase's_crystal_and_the_gases_meV_per_cation": {"r²SCAN+rVV10": -103.3, "r²SCAN": -72.9, "PBEsol": -88.8, "LDA": -210.4, "one-shot HSE06": 4.3}, "its_own_crystal's_part_of_that_meV_per_cation": {"r²SCAN+rVV10": -1.3, "r²SCAN": 28.6, "PBEsol": 24.7, "LDA": -6.1, "one-shot HSE06": 72.4}, "coverage": "10.33 × (H2O taken up) per nm²", "energy_of_the_change_from_the_bare_film_eV": {"for": "each (H2O taken up)", "r²SCAN+rVV10": -1.457, "r²SCAN": -1.286, "PBEsol": -1.221, "LDA": -1.677, "one-shot HSE06": -1.063, "methods_agree_on_the_sign": "yes"}}, "r²SCAN+rVV10_stress": {"about": "The film's stress beyond its crystal's, as the mean of its two faces. It's positive where a face would shrink, and x is along the cell's first axis.", "surface_stress_N_per_m": {"xx": -3.03, "yy": -1.01, "xy": -0.23}}, "levels_eV": {"the_top's_vacuum_over_the_bottom's": {"r²SCAN+rVV10": -0.03, "r²SCAN": -0.03, "PBEsol": -0.03, "LDA": -0.03}, "about_the_edges": "Against the vacuum beside each face. The film's own edges are its last filled and first empty levels, wherever in the film they lie. The crystal's edges are those of the bulk, placed by the mean potential at the middle layers' cations, so they leave out surface states and confinement.", "the_film's_own_edges": {"r²SCAN+rVV10": {"top": {"ionisation_energy": 7.25, "electron_affinity": 3.49}, "bottom": {"ionisation_energy": 7.28, "electron_affinity": 3.52}, "gap": 3.76}, "one-shot HSE06": {"top": {"ionisation_energy": 8.12, "electron_affinity": 3.19}, "bottom": {"ionisation_energy": 8.15, "electron_affinity": 3.22}, "gap": 4.93}}, "the_crystal's_edges": {"r²SCAN+rVV10": {"top": {"ionisation_energy": 7.29, "electron_affinity": 3.81}, "bottom": {"ionisation_energy": 7.33, "electron_affinity": 3.84}, "gap": 3.48}, "one-shot HSE06": {"top": {"ionisation_energy": 8.08, "electron_affinity": 3.51}, "bottom": {"ionisation_energy": 8.11, "electron_affinity": 3.54}, "gap": 4.56}}, "change_in_the_crystal's_ionisation_energy_from_the_bare_film_as_the_faces'_mean": {"r²SCAN+rVV10": -1.04, "one-shot HSE06": -1.04, "methods_agree_on_the_sign": "yes"}}, "r²SCAN+rVV10_structure": {"about": "Coordinations are Hoppe's effective ones, with their weighted bond lengths. An anion's charge is Bader's, with its hydrogens'. A face's anions are those down to 1.2 Å under its outer layer of cations.", "space_group_within_0.05_A": "Pc", "its_cut_leaves_two_like_faces": true, "the_crystal": {"coordination": 5.7, "bond_A": 1.984, "bader_charge_e": 1.98, "anions": ["6 O on 4 cations at 2.00 Å, -1.32 e"]}, "layers_of_cations_from_the_top": {"coordination": [5.7, 5.7, 5.7, 5.7, 5.7, 5.7], "bond_A": [1.971, 1.983, 1.983, 1.983, 1.983, 1.971], "bader_charge_e": [1.99, 1.98, 1.98, 1.98, 1.98, 1.99]}, "spacings_between_them_A": [2.505, 2.49, 2.494, 2.49, 2.505], "their_changes_from_the_crystal's_percent": [0.4, -0.2, -0.1, -0.2, 0.4], "each_face's_anions_and_any_foreign_ones_inside": {"top": ["3 O on 4 cations at 1.99 Å, -1.32 e", "2 OH on 1 cation at 1.88 Å, -0.67 e", "2 OH on 2 cations at 1.94 Å, -0.66 e", "2 OH on 3 cations at 2.05 Å, -0.67 e", "1 OH2 on 0 cations, +0.01 e"], "bottom": ["3 O on 4 cations at 1.99 Å, -1.32 e", "2 OH on 1 cation at 1.88 Å, -0.67 e", "2 OH on 2 cations at 1.94 Å, -0.66 e", "2 OH on 3 cations at 2.05 Å, -0.67 e", "1 OH2 on 0 cations, +0.01 e"]}, "cell_A": [[5.326, 0.0, 0.0], [0.649, 7.27, 0.0], [0.0, 0.0, 33.2]], "fractional_positions": {"H": "0.5416 0.3459 0.7885; 0.3136 0.2324 0.7779; 0.9512 0.3319 0.7478; 0.5816 0.6620 0.7472; 0.1742 0.9702 0.7455; 0.3483 0.4057 0.7382; 0.6977 0.0860 0.7366; 0.9412 0.6233 0.7293; 0.4411 0.6231 0.2696; 0.1969 0.0856 0.2623; 0.8478 0.4057 0.2608; 0.6739 0.9705 0.2533; 0.0812 0.6619 0.2516; 0.4516 0.3309 0.2512; 0.8165 0.2332 0.2209; 0.0455 0.3478 0.2115", "O": "0.3602 0.3541 0.7864; 0.1603 0.1014 0.7405; 0.8257 0.4264 0.7383; 0.4938 0.7564 0.7308; 0.9967 0.7376 0.7164; 0.6612 0.0923 0.7081; 0.3486 0.4050 0.7080; 0.3467 0.9028 0.6642; 0.6499 0.5959 0.6625; 0.0022 0.2499 0.6577; 0.5023 0.2464 0.6427; 0.8497 0.8998 0.6352; 0.1540 0.5978 0.6348; 0.1532 0.0970 0.5895; 0.8509 0.3988 0.5892; 0.5015 0.7491 0.5822; 0.0013 0.7488 0.5663; 0.3505 0.3997 0.5600; 0.6531 0.0968 0.5600; 0.3495 0.9006 0.5142; 0.6533 0.5962 0.5142; 0.0020 0.2481 0.5073; 0.5021 0.2481 0.4915; 0.1533 0.5962 0.4847; 0.8495 0.9005 0.4847; 0.1530 0.0968 0.4389; 0.8505 0.3996 0.4388; 0.5012 0.7488 0.4326; 0.0014 0.7490 0.4167; 0.3509 0.3987 0.4096; 0.6532 0.0969 0.4094; 0.6539 0.5977 0.3641; 0.3495 0.8997 0.3637; 0.0022 0.2462 0.3562; 0.5020 0.2497 0.3411; 0.1498 0.5957 0.3364; 0.8465 0.9026 0.3347; 0.8483 0.4048 0.2909; 0.1611 0.0920 0.2908; 0.4966 0.7373 0.2824; 0.9936 0.7562 0.2681; 0.3257 0.4256 0.2605; 0.6607 0.1016 0.2583; 0.8637 0.3552 0.2127", "Ga": "0.2818 0.1422 0.6886; 0.2906 0.6555 0.6872; 0.7116 0.8412 0.6870; 0.7153 0.3577 0.6869; 0.2151 0.3537 0.6126; 0.7903 0.1426 0.6124; 0.2120 0.8540 0.6118; 0.7930 0.6427 0.6112; 0.2906 0.1435 0.5372; 0.7130 0.3529 0.5370; 0.2918 0.6423 0.5370; 0.7111 0.8546 0.5368; 0.2111 0.8546 0.4621; 0.7917 0.6422 0.4619; 0.2130 0.3529 0.4619; 0.7905 0.1434 0.4617; 0.2929 0.6425 0.3877; 0.7119 0.8538 0.3871; 0.2903 0.1425 0.3865; 0.7150 0.3535 0.3862; 0.2150 0.3574 0.3120; 0.2115 0.8409 0.3118; 0.7904 0.6553 0.3117; 0.7815 0.1420 0.3102"}}, "notes_on_the_results": {"doubts": ["Some of its molecules are on no cation, and can turn at little cost, so its levels and the vacuum's step are those of just one of many nearly tied arrangements."]}, "run_times": ["a crystal's r²SCAN+rVV10 relaxation in VASP, with steps from PET-MAD, 2 runs (10 atoms): 616 to 629 s each on 16 vCPUs (AMD EPYC).", "a search of the faces with the learned potential PET-MAD, 5 runs (60 to 84 atoms): 157 to 1,133 s each on 16 vCPUs (AMD EPYC, Intel Xeon).", "a film's r²SCAN+rVV10 relaxation in VASP, with steps from PET-MAD, 9 runs (60 atoms): 685 to 2,875 s each on 16 vCPUs (AMD EPYC, Intel Xeon).", "a film's r²SCAN+rVV10 relaxation in VASP, with steps from PET-MAD, 3 runs (84 atoms): 1,452 to 1,907 s each on 32 vCPUs (AMD EPYC).", "relaxations with the learned potential PET-MAD, 3 runs (60 to 84 atoms): 37 to 56 s each on 8 vCPUs (AMD EPYC, Intel Xeon).", "a film's single points in VASP, in r²SCAN+rVV10, r²SCAN, PBEsol and the LDA, with Bader's charges by critic2 (84 atoms): 1,931 s on 32 vCPUs (AMD EPYC).", "a film's one-shot HSE06 single point in VASP, after one in r²SCAN+rVV10, 2 runs (60 to 84 atoms): 1,652 to 2,322 s each on 32 vCPUs (AMD EPYC).", "a crystal's single points in VASP, in r²SCAN+rVV10, r²SCAN, PBEsol and the LDA, with Bader's charges by critic2 (10 atoms): 400 s on 8 vCPUs (AMD EPYC).", "a crystal's one-shot HSE06 single point in VASP, after one in r²SCAN+rVV10, 3 runs (10 atoms): 357 to 539 s each on 16 vCPUs (AMD EPYC, Intel Xeon).", "a crystal's single points in VASP, in r²SCAN+rVV10, r²SCAN, PBEsol and the LDA, with Bader's charges by critic2, 2 runs (10 atoms): 281 to 400 s each on 16 vCPUs (AMD EPYC, Intel Xeon).", "a film's single points in VASP, in r²SCAN+rVV10, r²SCAN, PBEsol and the LDA, with Bader's charges by critic2 (60 atoms): 1,973 s on 16 vCPUs (AMD EPYC).", "a molecule's r²SCAN+rVV10 relaxation in VASP, and its single points in the other functionals (3 atoms): 457 s on 16 vCPUs (AMD EPYC)."]}